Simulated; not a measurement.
{"reaction": "[MoOF₅(OH)]²⁻ + H⁺ + e⁻ ⇌ [MoOF₅]²⁻ + H₂O", "what": "Reduction of Mo(VI) with 5 × fluoride, at a net charge of −2, to Mo(V), with a proton for each electron", "ligand": {"name": "fluoride", "as_a_neutral_molecule": "HF", "SMILES_without_its_movable_protons,_and_with_its_donors_numbered": "[F-:1]"}, "about": "An equilibrium in water at 25 °C and infinite dilution, of the sort that decides what wet etches, cleans and polishes dissolve and keep in solution. A complex here has one central atom, and is given in its lowest form found, with whatever number of bound waters that has. Ions and ligands are crossed to fill series, so many of these species would really precipitate, polymerise or react further, or form too slowly to be seen, and none of that is considered.", "series": ["Reduction of M(VI) with 5 × fluoride, at a net charge of −2, to M(V), with a proton for each electron", "Reduction of Mo(VI) with 5 × L, at a net charge of −2, to Mo(V), with a proton for each electron", "Reduction of Mo(VI) with n × fluoride, at a net charge of −2, to Mo(V), with a proton for each electron", "Reduction of Mo(VI) with 5 × fluoride, at a net charge of q, to Mo(V), with a proton for each electron"], "method": {"solvent": "There are two models of the water, both inside a continuum. The fuller one gives each solute 12 explicit outer waters, beyond any that are bound to its centre. The other has no outer waters. The continuum has no hydrogen bonds, and hydrates small or highly charged ions too weakly, so without outer waters a reaction that neutralises charge is often too favourable by many powers of ten.", "structures": "The learned potential OrbMol-v2, with a cheap continuum and corrections from DFT, searched the number of bound waters, the donors, the protons' places, the shape and the conformation. The lowest forms were then relaxed in B3LYP-D4 by PySCF, in C-PCM water with SMD's radii, with def2-SVP on H to F, def2-TZVP on heavier atoms (less the main groups' f functions), and diffuse functions on N, chalcogens and halogens. They were ranked by their free energy in ωB97M-V, the main method, less 8 kJ/mol for each bound water, which is our estimate of its gain from outer waters. The lowest was given outer waters, as were any close second and any likely form with one or two more bound waters, which may last only among outer ones. The lowest of those was then taken, by that method and the potential's vibrations, or by DFT's own where those were in doubt. It's used in every method. The model with no outer waters uses the form from which that cluster was begun, which needn't be its own lowest. Except under its clusters, a species is described below as it is with no outer waters.", "outer_waters": "The learned potential searched about 250 arrangements of the outer waters on that form, and B3LYP-D4 relaxed the whole of the likeliest cluster in which the solute keeps its protons and ligands. Its vibrations are from one-sided differences of DFT's forces, less the potential's estimate of their anharmonic error. A solute X has the chemical potential of X(H₂O)₁₂, less that of (H₂O)₁₂ at a twelfth of the liquid's concentration. One minimum so stands for the liquid's many arrangements. Bound waters may come off as it relaxes, which leaves more than 12 outer ones, and those further ones are subtracted at water's own chemical potential. The solute's conformation isn't searched again among the waters, so it may keep an inner hydrogen bond that they would really open. A free ligand, or an ion with only water's ligands, usually has the mean of two or three independent searches. Any CCSD(T) value with outer waters is ωB97M-V's, plus what CCSD(T) changes in the reaction without them, in which each proton is for this counted as H₃O⁺ less H₂O. There is none if a species has another form among the waters.", "free_energies": "All methods share the terms for nuclear motion: a rigid rotor with B3LYP-D4's unscaled harmonic vibrations, from differences of its forces, with Grimme's free-rotor entropy for modes under about 100 cm⁻¹. Small imaginary wavenumbers, which waters' nearly free turns often give, count as real. The terms include the spin's multiplicity and the symmetry number, which for a complex and its clusters is that of its donors on the nearest ideal polyhedron, halved if it's chiral and its ligand isn't. A linear complex has the whole molecule's, if that is larger. Other forms, conformers and orbital degeneracy aren't counted. Solutes are at 1 mol/L, and water is the pure liquid.", "stand_ins": "So it searched again, with a closed-shell element standing in for the centre, for the forms and outer waters of [MoOF₅(OH)]²⁻, and for the forms and outer waters of [MoOF₅]²⁻. DFT relaxed both results with the real element, and the second was taken if it was clearly lower or a new form.", "further_searches": "The outer waters of [MoOF₅(OH)]²⁻ were searched three more times than usual, since its first result was in doubt, and it has the mean of the clusters that are given below.", "energies": "Final energies are single points by PySCF, in the def2-TZVPD basis with density fitting, in SMD's continuum of water at 25 °C, with SMD18's radii for Br and I and at least 2 Å for each metal. Elements past Kr have def2's scalar-relativistic core potentials, and there is no other relativity, no spin–orbit coupling and no counterpoise correction. The second continuum is C-PCM, with 1.2 times the van der Waals radii (1.32 Å for H, and at least 2.4 Å for metals) and no surface tensions. The values in a vacuum are on the same structures. There most ions with two or more negative charges don't bind their last electrons, which only the basis holds in. Open shells are unrestricted. Several fillings of the centre's open shell were tried where its levels lie close. ", "water": "With outer waters, a water molecule's chemical potential is the step from (H₂O)₁₂ to (H₂O)₁₃, by the means of about 16 searches of each. Without them, it's that of one molecule in the continuum, at 55.34 mol/L.", "electrons": "The electron is at the standard hydrogen electrode, with H₂ gas at 1 bar calculated in the same method.", "properties": "Charges, spins and Wiberg's bond orders are of ωB97M-V's orbitals in SMD, in intrinsic atomic orbitals that are built on the free atoms' Hartree–Fock orbitals. The frontier levels are that calculation's too, where the lowest empty one is often a diffuse state, and the dipole is about the centre of mass.", "tests": "Of 464 species that were searched again with twice the starts, 13 came out over 14 kJ/mol lower with outer waters, which is 2.5 powers of ten in a constant, and 13 as much higher. The largest fall was 25 kJ/mol. Of 925 searches of outer waters on ions that had several, 1 ended over 25 kJ/mol above their middle one, or the lower of two. Such a stray is left out, but wouldn't be noticed in a complex with a ligand, which nearly always has only one. In 189 reactions with no outer waters, ωB97M-V/def2-QZVPPD was 2.9 kJ/mol from the main method on average (4.2% of their free energies' mean size). In 189 reactions with no outer waters, ωB97M-V by Psi4 was 0.9 kJ/mol from the main method on average (1.3% of their free energies' mean size).", "runs": "The runs below include those on rival forms, whose warnings needn't apply to the forms that are used."}, "results": [{"model": "with 12 outer waters", "equation": "[MoOF₅(OH)]²⁻ + H⁺ + e⁻ ⇌ [MoOF₅]²⁻ + H₂O", "known_error": "Against 76 potentials that were measured, or follow from measured constants, ωB97M-V's values with 12 outer waters were 0.20 V off on average (34% of their mean size), with a mean error of +0.12. The other methods' average misses were: PBE0-D3(BJ) 0.19, r²SCAN-D4 0.31, CCSD(T) 0.08 (on 12). Between like-charged cases that differ only in the ion or the ligand, the 104 changes were off by 35% of their measured mean size, and 96% of the 83 of 0.2 V or more had the right sign. Within one oxidation state, the 46 changes were off by 14% of their measured mean size, and 100% of the 35 of 0.2 V or more had the right sign. The check of ωB97M-V, whose marks were 0.3 V, 50% and 85%, was passed. For the 2 with this case's charges, the mean error was −0.12. Too few have this ion or this ligand to give an error for those.", "scatter": "Independent searches of one solute's outer waters scatter by about 6 kJ/mol, which here is a standard deviation of about 0.07 in the value.", "standard potential against the hydrogen electrode, in V": {"ωB97M-V": 1.49, "PBE0-D3(BJ)": 1.46, "r²SCAN-D4": 0.85}, "agreement": "The 3 methods agree in sign, and span 0.64, or 43% of ωB97M-V's value. They share the structures and the model of the water, whose errors aren't in that spread."}, {"model": "with no outer waters", "equation": "[MoOF₅(OH)]²⁻ + H⁺ + e⁻ ⇌ [MoOF₅]²⁻ + H₂O", "known_error": "Against 76 potentials that were measured, or follow from measured constants, ωB97M-V's values with no outer waters were 0.47 V off on average (83% of their mean size), with a mean error of +0.43. The other methods' average misses were: PBE0-D3(BJ) 0.36, r²SCAN-D4 0.27, LC-ωPBE-D3(BJ) 0.44, CCSD(T) 0.29 (on 12). Between like-charged cases that differ only in the ion or the ligand, the 104 changes were off by 29% of their measured mean size, and 99% of the 83 of 0.2 V or more had the right sign. Within one oxidation state, the 46 changes were off by 18% of their measured mean size, and 100% of the 35 of 0.2 V or more had the right sign. The check of ωB97M-V, whose marks were 0.3 V, 50% and 85%, was missed. For the 2 with this case's charges, the mean error was −0.19. Too few have this ion or this ligand to give an error for those.", "standard potential against the hydrogen electrode, in V": {"ωB97M-V": 1.57, "PBE0-D3(BJ)": 1.45, "r²SCAN-D4": 0.87, "LC-ωPBE-D3(BJ)": 1.74}, "agreement": "The 4 methods agree in sign, and span 0.87, or 55% of ωB97M-V's value. They share the structures and the model of the water, whose errors aren't in that spread.", "in_another_continuum": {"ωB97M-V in C-PCM": 1.59}}], "change_per_unit_of_pH_V": -0.059, "free_energy's_parts_kJ_per_mol, with H₂ as the reductant": {"ωB97M-V energy in a vacuum": -121.4, "ωB97M-V SMD solvation": -21.8, "B3LYP-D4 nuclear motion, with spin and symmetry": -7.9, "total with no outer waters": -151.0, "ωB97M-V change to the model with outer waters": 6.9, "total with 12 outer waters": -144.1}, "species": [{"species": "[MoOF₅(OH)]²⁻", "spin": "singlet", "coordination_number": 7, "shape": "pentagonal bipyramidal", "opposite_each_other": ["F and O"], "bonds_to_the_centre": [{"donor": "F", "B3LYP-D4_lengths_Å": [1.975, 1.979, 1.988, 2.008, 2.025], "ωB97M-V_bond_orders": [0.54, 0.54, 0.53, 0.5, 0.41]}, {"donor": "O", "B3LYP-D4_lengths_Å": [1.695], "ωB97M-V_bond_orders": [1.84]}, {"donor": "OH", "B3LYP-D4_lengths_Å": [1.988], "ωB97M-V_bond_orders": [0.73]}], "ωB97M-V_charges_e": {"Mo": 2.12, "F, on average": -0.62, "O": -0.55, "OH": -0.47}, "most_positive_proton": {"on": "O", "ωB97M-V_charge_e": 0.383, "B3LYP-D4_bond_length_Å": 0.971}, "ωB97M-V_levels_eV": {"highest filled": -10.631, "lowest empty": -0.024}, "ωB97M-V_dipole_D": 3.26, "ωB97M-V_SMD_solvation_energy_kJ_per_mol": -850.5, "B3LYP-D4_zero_point_energy_kJ_per_mol": 70.9, "symmetry_number": 1, "searched": {"relaxations by the learned potential": 528, "constitutions ranked by DFT": 10, "forms that DFT began to relax": 11}, "B3LYP-D4_harmonic_wavenumbers_cm⁻¹": "105 126 165 194 291 294 312 318 329 348 367 413 441 473 473 498 506 565 927 954 3755", "B3LYP-D4_atoms_Å": "Mo 0.000 0.000 0.000; F -0.517 1.824 0.713; F -0.471 0.706 -1.820; F -0.762 -0.645 1.719; F -1.954 -0.174 -0.255; F 1.448 -0.048 1.342; O 0.278 -1.571 -0.572; O 1.616 0.870 -0.763; H 1.375 1.181 -1.651", "its_clusters_with_outer_waters": [{"hydrogen_bonds_given_to_the_outer_waters": 1, "hydrogen_bonds_taken_from_them": 7, "ωB97M-V_charge_on_them_e": -0.29, "B3LYP-D4_bonds_to_the_centre_Å": {"F": [1.96, 1.983, 1.989, 1.996, 2.003], "O": [1.703], "OH": [1.977]}, "ωB97M-V_chemical_potential_less_that_with_no_outer_waters_kJ_per_mol": 1.6}, {"hydrogen_bonds_given_to_the_outer_waters": 1, "hydrogen_bonds_taken_from_them": 8, "ωB97M-V_charge_on_them_e": -0.39, "B3LYP-D4_bonds_to_the_centre_Å": {"F": [1.95, 1.988, 1.989, 2.012, 2.071], "O": [1.678], "OH": [1.98]}, "ωB97M-V_chemical_potential_less_that_with_no_outer_waters_kJ_per_mol": -17.8}, {"hydrogen_bonds_given_to_the_outer_waters": 0, "hydrogen_bonds_taken_from_them": 8, "ωB97M-V_charge_on_them_e": -0.44, "B3LYP-D4_bonds_to_the_centre_Å": {"F": [1.966, 1.972, 1.978, 1.982, 2.111], "O": [1.674], "OH": [1.998]}, "ωB97M-V_chemical_potential_less_that_with_no_outer_waters_kJ_per_mol": -22.5}, {"hydrogen_bonds_given_to_the_outer_waters": 0, "hydrogen_bonds_taken_from_them": 6, "ωB97M-V_charge_on_them_e": -0.31, "B3LYP-D4_bonds_to_the_centre_Å": {"F": [1.951, 1.985, 1.999, 2.002, 2.007], "O": [1.69], "OH": [1.999]}, "ωB97M-V_chemical_potential_less_that_with_no_outer_waters_kJ_per_mol": -16.1}], "the_first_cluster's_B3LYP-D4_atoms_Å": "Mo 0.000 0.000 0.000; F -0.095 1.646 1.124; F -0.632 1.122 -1.516; F -0.588 -0.923 1.678; F -1.956 0.096 0.070; F 1.601 -0.464 1.075; O -0.026 -1.461 -0.876; O 1.600 0.754 -0.884; H 1.428 1.212 -1.744; O 3.734 -0.814 -1.622; H 2.917 -0.337 -1.333; H 4.388 -0.589 -0.918; O 5.283 -0.117 0.590; H 4.812 -0.810 1.107; H 4.718 0.686 0.680; O 1.708 1.909 -3.412; H 1.199 1.313 -4.005; H 2.644 1.634 -3.549; O 3.494 2.023 0.619; H 3.794 2.772 0.083; H 2.780 1.594 0.082; O 3.526 -3.450 -0.712; H 2.584 -3.726 -0.690; H 3.529 -2.565 -1.142; O 3.677 -2.122 1.743; H 2.880 -1.569 1.614; H 3.677 -2.698 0.944; O 0.322 0.021 -4.951; H 0.540 -0.094 -5.888; H 0.662 -0.789 -4.491; O 4.285 0.865 -3.713; H 4.172 0.228 -2.962; H 5.005 1.452 -3.439; O 0.820 -4.108 -0.419; H 0.399 -3.271 -0.701; H 0.375 -4.805 -0.923; O -2.144 0.252 -3.636; H -1.377 0.156 -4.240; H -1.724 0.549 -2.804; O 1.200 -2.063 -3.434; H 0.815 -1.867 -2.559; H 0.827 -2.924 -3.675; O 0.219 -3.474 2.296; H 0.439 -3.826 1.411; H -0.046 -2.548 2.115"}, {"species": "[MoOF₅]²⁻", "spin": "doublet", "spins_tried": ["doublet"], "ωB97M-V_⟨S²⟩": 0.756, "coordination_number": 6, "shape": "octahedral", "opposite_each_other": ["F and F", "F and F", "F and O"], "bonds_to_the_centre": [{"donor": "F", "B3LYP-D4_lengths_Å": [1.977, 1.978, 1.978, 1.978, 2.04], "ωB97M-V_bond_orders": [0.51, 0.51, 0.51, 0.51, 0.4]}, {"donor": "O", "B3LYP-D4_lengths_Å": [1.7], "ωB97M-V_bond_orders": [1.84]}], "ωB97M-V_charges_e": {"Mo": 1.95, "F, on average": -0.66, "O": -0.63}, "ωB97M-V_spin_on_the_centre": 0.94, "ωB97M-V_levels_eV": {"highest filled": -8.251, "lowest empty": 0.686}, "ωB97M-V_dipole_D": 2.1, "ωB97M-V_SMD_solvation_energy_kJ_per_mol": -841.5, "B3LYP-D4_zero_point_energy_kJ_per_mol": 31.2, "symmetry_number": 4, "searched": {"relaxations by the learned potential": 352, "constitutions ranked by DFT": 4, "forms that DFT began to relax": 10}, "B3LYP-D4_harmonic_wavenumbers_cm⁻¹": "128 131 165 199 237 243 245 269 271 393 469 494 494 533 950", "B3LYP-D4_atoms_Å": "Mo 0.000 0.000 0.000; F -0.345 1.346 1.494; F -1.063 -1.215 1.142; F -1.680 0.724 -0.751; F 1.609 -0.442 1.063; F 0.988 1.498 -0.832; O 0.289 -1.124 -1.243", "its_clusters_with_outer_waters": [{"hydrogen_bonds_given_to_the_outer_waters": 0, "hydrogen_bonds_taken_from_them": 6, "ωB97M-V_charge_on_them_e": -0.32, "B3LYP-D4_bonds_to_the_centre_Å": {"F": [1.946, 1.974, 1.976, 2.001, 2.091], "O": [1.684]}, "ωB97M-V_chemical_potential_less_that_with_no_outer_waters_kJ_per_mol": -15.8}], "the_first_cluster's_B3LYP-D4_atoms_Å": "Mo 0.000 0.000 0.000; F 0.662 1.784 0.867; F -1.231 0.053 1.577; F -1.226 1.232 -0.936; F 1.402 -0.764 1.164; F 1.367 0.404 -1.325; O -0.591 -1.444 -0.635; O -0.546 -0.015 4.257; H -0.742 -0.143 3.307; H -1.383 0.365 4.612; O -2.989 1.191 4.908; H -3.001 1.606 4.009; H -2.903 1.934 5.524; O -2.787 2.217 2.356; H -2.174 2.958 2.555; H -2.217 1.508 1.996; O -0.948 4.206 3.101; H -1.162 4.716 3.897; H -0.265 3.537 3.378; O 0.859 2.245 3.471; H 0.793 2.040 2.508; H 0.436 1.464 3.901; O 3.892 0.367 1.531; H 2.994 -0.009 1.433; H 3.767 1.220 2.012; O 4.700 1.141 -0.993; H 4.422 0.860 -0.086; H 5.640 1.356 -0.903; O 3.519 2.833 2.779; H 3.210 3.298 1.966; H 2.679 2.624 3.242; O 0.115 5.370 0.882; H -0.006 6.331 0.876; H -0.273 5.052 1.737; O -3.978 4.470 -0.369; H -3.037 4.295 -0.621; H -4.318 5.038 -1.075; O 2.383 3.796 0.416; H 1.823 2.989 0.439; H 1.726 4.505 0.581; O -1.363 3.969 -1.034; H -1.212 3.010 -0.914; H -0.807 4.426 -0.362"}], "run_times": ["a search by a learned potential (OrbMol-v2, with a cheap continuum), with single points by B3LYP-D4 in C-PCM water in PySCF, 2 runs (3 to 12 atoms): 18 to 98 s each on 8 vCPUs (AMD EPYC).", "relaxation of the likeliest forms by B3LYP-D4 in C-PCM water, in PySCF, 4 runs (9 to 10 atoms): 121 to 228 s each on 8 vCPUs (AMD EPYC, Intel Xeon).", "a search by a learned potential (OrbMol-v2, with a cheap continuum), with single points and forces by B3LYP-D4 in C-PCM water in PySCF, 2 runs (10 to 12 atoms): 87 to 143 s each on 8 vCPUs (AMD EPYC, Intel Xeon).", "a search by a learned potential (OrbMol-v2, with a cheap continuum and a closed-shell stand-in for the centre), with single points and forces by B3LYP-D4 in C-PCM water in PySCF, 2 runs (10 to 12 atoms): 88 to 136 s each on 8 vCPUs (AMD EPYC, Intel Xeon).", "relaxation of the likeliest forms by B3LYP-D4 in C-PCM water, in PySCF (3 atoms): 17 s on 4 vCPUs (AMD EPYC).", "vibrations by B3LYP-D4 in C-PCM water, in PySCF, 4 runs (2 to 9 atoms): 5 to 277 s each on 4 vCPUs (AMD EPYC, Intel Xeon).", "def2-TZVPD single points in PySCF, in four functionals in SMD water, and in ωB97M-V also in C-PCM and a vacuum, 6 runs (2 to 9 atoms): 5 to 244 s each on 4 vCPUs (AMD EPYC, Intel Xeon).", "a search of outer waters by a learned potential (OrbMol-v2, with a cheap continuum), 5 runs (43 to 45 atoms): 498 to 932 s each on 32 vCPUs (AMD EPYC, Intel Xeon).", "relaxation with outer waters by B3LYP-D4 in C-PCM water, in PySCF, 10 runs (43 to 45 atoms): 496 to 2,424 s each on 16 vCPUs (AMD EPYC, Intel Xeon).", "a search of outer waters by a learned potential (OrbMol-v2, with a cheap continuum), with a closed-shell stand-in for the centre, 5 runs (43 to 45 atoms): 566 to 1,267 s each on 32 vCPUs (AMD EPYC, Intel Xeon).", "vibrations with outer waters by B3LYP-D4 in C-PCM water, in PySCF, 10 runs (43 to 45 atoms): 1,027 to 2,372 s each on 32 vCPUs (AMD EPYC, Intel Xeon).", "def2-TZVPD single points in PySCF, in three functionals in SMD water, 5 runs (43 to 45 atoms): 676 to 1,263 s each on 16 vCPUs (AMD EPYC, Intel Xeon).", "relaxation by B3LYP-D4 in C-PCM water, in PySCF (2 atoms): 17 s on 4 vCPUs (AMD EPYC)."]}